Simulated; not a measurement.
{"formula": "Y2Sc4Ge3O2", "space_group": "I4/mmm", "property": "surface energy and work function", "of": {"face": "(1 0 3)", "termination": "Ge, with Sc at 0.93 Å beneath it as cut"}, "method": {"name": "r²SCAN on a slab", "program": "dft", "known_error": "In our r²SCAN tests on four faces of Fe and Ni, work functions were 0.25 to 1.0 eV too low, and Fe's mean surface energy matched measurement; other magnets' are untested."}, "notes": ["The slab was started in the crystal's magnetic order, and no other was tried at the face.", "The surface stress is rough: in our test on one face of a metal, it went from 0.8 to 1.9 N/m with the mesh and the thickness.", "The cut isn't flat, but goes round some atoms.", "The cut breaks 10.8 Y–Ge (3.05 to 3.06 Å), 9.0 Sc–Sc (3.01 to 3.61 Å), 7.2 Sc–Ge (2.79 to 3.00 Å), 3.6 Sc–O (2.15 Å) and 3.6 Y–Sc (3.41 Å) bonds per nm², for the two new faces together.", "The slab is bare and stoichiometric. A learned potential (PET-OMat) chose its cut and starting positions, from which r²SCAN relaxed it. A reconstruction may have been missed, and no other thickness was tried."], "caution": "The crystal's structure or ground state is in some doubt; see the notes after the results.", "structure": {"cell": {"a": 4.258, "c": 22.874}, "sites": [["Y", "4e", 0, 0, 0.3046], ["Sc", "8g", 0, 0.5, 0.0788], ["Ge", "2a", 0, 0, 0], ["Ge", "4e", 0, 0, 0.1713], ["O", "4e", 0, 0, 0.4096]], "relaxed_in": "r²SCAN", "starting_structure": "a calculated one from the Alexandria database", "slab": {"atoms": 33, "thickness_A": 11.2, "surface_cell": {"a": 4.26, "b": 13.27, "gamma": 99.2}}}, "values": {"surface_energy_J_per_m2": 1.37, "work_function_eV": 3.55, "tensile_surface_stress_averaged_over_directions_N_per_m": 1.6, "outer_atoms_move_out_from_slab_middle_A": {"Ge": -0.22}}, "ground_state": {"method": "r²SCAN", "program": "dft", "energy_above_hull_meV_per_atom": 9, "magnetic_order": "ferromagnetic", "kind_of_order_is_decided_in_this_method": false}, "notes_on_the_results": {"notes": ["The remaining notes are on the crystal's structure and ground state.", "The magnetic order is undecided, since no order with opposed spins was tried. DFT often gives a metal weak moments that the real one lacks, so this one's may not be real."]}, "run_times": {"this_property": ["The learned potential PET-OMat, first guess at the structure, which DFT may not use (11 atoms): 8 s on 4 vCPUs (Intel Xeon).", "The learned potential PET-OMat, screening and relaxations of candidate slabs, 3 runs (at most 96 atoms): from 34 s (1 face) to 1.8 min (13 faces) on 16 vCPUs, summing to 3.4 min.", "r²SCAN relaxation in a fixed cell, 4 runs (spin-polarised, cell with vacuum, 5 steps): from 16 s (11 atoms, 81 k-points) to 6.5 min (33 atoms, 36 k-points) on 16 vCPUs (Intel Xeon), summing to 12 min.", "r²SCAN single point (11 atoms, 169 k-points, cell with vacuum): 29 s on 4 vCPUs (Intel Xeon).", "r²SCAN single point, 6 runs: from 13 s (11 atoms, 1,014 k-points) to 5.4 min (33 atoms, 65 k-points, spin-polarised, cell with vacuum) on 16 vCPUs, summing to 16 min.", "Together these used 8.3 vCPU-hours.", "These runs were for 3 cuts of its faces together."]}}